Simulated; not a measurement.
{"formula": "Mg5Zn12Al2", "space_group": "C2/m", "property": "Bader charges", "method": {"name": "r²SCAN, with Bader's analysis of the density", "program": "our DFT code", "known_error": "In our tests on over 100 crystals, our DFT code's and VASP's mean charges of an element differed by 0.01 e in the median, and by about 0.3 e at most, in perchlorates, where our DFT code's match a calculation with all the electrons."}, "notes": ["Sites are numbered by element in the order of the structure's list, and are given only where an element's atoms differ by 0.05 e or more.", "A Bader charge is not an oxidation state: in a salt it's usually smaller, and in an alloy it also counts how the atoms share the space.", "Our own script averages the atoms' charges, and gives any maximum of the density on a bond between two like atoms of a non-metal or metalloid to those atoms.", "Electrons between the atoms, as in an electride, count as an atom's unless the density has a maximum there."], "values": {"mean_charges_e": {"Mg": 1.52, "Zn": -0.78, "Al": 0.86}, "charges_of_unlike_sites_e": {"Mg1": 1.55, "Mg2": 1.54, "Mg3": 1.49, "Zn1": -0.84, "Zn2": -0.45, "Zn3": -0.77, "Zn4": -0.92}, "mean_basin_volumes_Å3": {"Mg": 7.1, "Zn": 21.3, "Al": 13.6}}, "structure": {"cell": {"a": 15.436, "b": 6.548, "c": 6.295, "beta": 92.38}, "sites": [["Mg", "2a", 0, 0, 0], ["Mg", "4i", 0.2461, 0, 0.9368], ["Mg", "4i", 0.2951, 0, 0.4552], ["Zn", "4i", 0.1215, 0, 0.6], ["Zn", "4i", 0.4542, 0, 0.8175], ["Zn", "8j", 0.1114, 0.3046, 0.853], ["Zn", "8j", 0.1421, 0.1922, 0.2488], ["Al", "4h", 0, 0.2702, 0.5]], "relaxed_in": "r²SCAN", "starting_structure": "a calculated one from the Alexandria database"}, "ground_state": {"method": "r²SCAN", "program": "our DFT code", "energy_above_hull_meV_per_atom": 108, "magnetic_order": "none"}, "run_times": {"this_property": ["Our DFT code, r²SCAN single point with Bader charges (19 atoms, 320 k-points): 27 s on 16 vCPUs (Intel Xeon)."]}}